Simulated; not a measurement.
{"formula": "TmY2N3", "space_group": "P-3m1", "property": "band gap", "method": {"name": "HSE06, without phonons or spin–orbit coupling", "program": "our DFT code", "known_error": "In our tests on six semiconductors with 4f electrons in the core, HSE06's gap was narrower than the measured one, mostly an edge of absorption, by 0.35 eV on average and by up to 0.6."}, "notes": ["Real 4f levels can lie within the gap, and absorb light below it.", "The remaining notes are on the crystal's structure and ground state.", "Tm is calculated as trivalent, with its 4f electrons held in the core, so their moment and levels are left out. Its PAW file is pslibrary's, regenerated with an added f projector that was set by agreement with VASP.", "Tm's empty 4f level may really lie below the conduction band, and narrow the gap."], "structure": {"cell": {"a": 3.435, "c": 8.415}, "sites": [["Tm", "1a", 0, 0, 0], ["Y", "2d", "1/3", "2/3", 0.3314], ["N", "1b", 0, 0, 0.5], ["N", "2d", "1/3", "2/3", 0.8375]], "relaxed_in": "r²SCAN", "starting_structure": "a calculated one from the Open Quantum Materials Database"}, "values": {"band_gap_eV": 1.06, "gap_type": "indirect", "valence_top_at": "Γ", "conduction_bottom_at": "M", "least_direct_gap_eV": 1.56, "least_direct_gap_at": "M"}, "ground_state": {"method": "r²SCAN", "program": "our DFT code", "energy_above_hull_meV_per_atom": 5, "band_gap_eV": 0.55, "magnetic_order_without_4f_moments": "none"}, "run_times": {"this_property": ["Our DFT code, HSE06 single point with band energies (6 atoms, 243 k-points, bands at 3 k-points): 45 s on 16 vCPUs (Intel Xeon)."]}}